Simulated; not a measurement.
{"formula": "AgCr2PaO8", "space_group": "I-4m2", "property": "Bader charges", "method": {"name": "r²SCAN, with Bader's analysis of the density", "program": "our DFT code", "known_error": "In our tests on over 100 crystals, our DFT code's and VASP's mean charges of an element differed by 0.01 e in the median, and by about 0.3 e at most, in perchlorates, where our DFT code's match a calculation with all the electrons."}, "notes": ["Sites are numbered by element in the order of the structure's list, and are given only where an element's atoms differ by 0.05 e or more.", "A Bader charge is not an oxidation state: in a salt it's usually smaller, and in an alloy it also counts how the atoms share the space.", "Our own script averages the atoms' charges, and gives any maximum of the density on a bond between two like atoms of a non-metal or metalloid to those atoms.", "The values leave out spin–orbit coupling.", "The remaining notes are on the crystal's structure and ground state.", "Few compounds of Pa have been made, so a missing competing phase is likelier than usual.", "r²SCAN can choose the wrong magnetic order, or give one to a crystal that really has none."], "caution": "The crystal's structure or ground state is in some doubt; see the notes after the results.", "values": {"mean_charges_e": {"Ag": 0.88, "Cr": 2.1, "Pa": 3.03, "O": -1.01}, "charges_of_unlike_sites_e": {"Cr1": 2.04, "Cr2": 2.15, "O1": -1.1, "O2": -0.93}, "mean_basin_volumes_Å3": {"Ag": 15.7, "Cr": 7.7, "Pa": 15.2, "O": 14.2}}, "structure": {"cell": {"a": 7.041, "c": 6.436}, "sites": [["Ag", "2a", 0, 0, 0], ["Cr", "2b", 0, 0, 0.5], ["Cr", "2c", 0, 0.5, 0.25], ["Pa", "2d", 0, 0.5, 0.75], ["O", "8i", 0.2064, 0, 0.3455], ["O", "8i", 0.3198, 0, 0.9132]], "relaxed_in": "r²SCAN", "starting_structure": "a calculated one from the Alexandria database"}, "ground_state": {"method": "r²SCAN", "program": "our DFT code", "energy_above_hull_meV_per_atom": 83, "magnetic_order": "ferromagnetic", "kind_of_order_is_decided_in_this_method": false}, "notes_on_the_results": {"notes": ["The remaining notes are on the crystal's structure and ground state.", "The magnetic order is undecided, since the lowest states are too close to rank with confidence.", "The gap depends on the order: in r²SCAN and on the same k-points, another state, with opposed spins and no net moment, has a gap that is 0.29 eV wider.", "Without a U, the gap in r²SCAN of a compound with moments on an open d shell can be several times too narrow."]}, "run_times": {"this_property": ["Our DFT code, r²SCAN single point with Bader charges (12 atoms, 256 k-points, spin-polarised): 53 s on 4 vCPUs (Intel Xeon)."]}}